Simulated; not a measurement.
{"formula": "Mg3PtAu", "space_group": "Fmmm", "property": "Mössbauer parameters", "of": {"nucleus": "197Au"}, "method": {"name": "r²SCAN", "program": "dft", "known_error": "Those of linear gold(I) were 11 to 38% too small, and those of square-planar gold(III) up to 1.9 mm/s off, most of all where the measured one is near zero."}, "notes": ["Spin–orbit coupling is left out, which can move the gradients at and beside Pt and Au. In our tests it moved some heavy elements' by next to nothing, and Bi's in Bi₂Se₃ by over half.", "The line was fitted to shifts from −1.47 to +2.45 mm/s, so one outside that range may be further off."], "structure": {"cell": {"a": 5.741, "b": 8.632, "c": 14.903}, "sites": [["Mg", "8i", 0, 0, 0.1937], ["Mg", "16m", 0, 0.1919, 0.3977], ["Pt", "8f", 0.25, 0.25, 0.25], ["Au", "8g", 0.2307, 0, 0]], "relaxed_in": "r²SCAN", "starting_structure": "a calculated one from the Alexandria database"}, "values": {"sites": {"Au": {"isomer_shift_mm_per_s": null, "quadrupole_splitting_mm_per_s": -2.42, "Vzz_1e21_V_per_m2": -22.6, "asymmetry": 0.23, "Vzz_axis": "along a (towards a neighbouring Au)"}}}, "ground_state": {"method": "r²SCAN", "program": "dft", "energy_above_hull_meV_per_atom": 37, "magnetic_order": "none"}, "notes_on_the_results": {"notes": ["The parameters are for atoms at rest. Velocities are for the γ ray of 77.3 keV. The splitting has the sign of eQVzz, for the ground level's tabulated quadrupole moment Q of +547 mb (Stone, IAEA, INDC(NDS)-0833, 2021).", "At Au the isomer shift comes out as +4.42 mm/s.", "By Löwdin's projections in the DFT code, Au's d orbitals hold 9.81 electrons, and dxy + dx²−y² − (dxz + dyz)/2 − dz² is +0.04, with z along the axis of Vzz. These counts move charge from anions to cations, so they compare only between sites with like neighbours, and to about 0.03 electron. A positive imbalance makes Vzz more positive, but uneven p orbitals, which aren't counted, often outweigh it.", "The isomer shift is against a source in Pt, from the density at the nucleus by a straight line that is fitted to the measured shifts of 12 sites. It misses those by nearly a fifth of their range, so the shift isn't given as a value."]}, "run_times": {"this_property": ["r²SCAN single point with electric field gradients (10 atoms, 2,160 k-points): 2.2 min on 4 vCPUs (Intel Xeon).", "r²SCAN single point with electric field gradients on a coarser k-mesh as a check (10 atoms, 1,152 k-points): 1.8 min on 4 vCPUs (Intel Xeon).", "r²SCAN single point (10 atoms, 480 k-points): 36 s on 4 vCPUs (AMD EPYC).", "Together these used 18 vCPU-minutes."]}}